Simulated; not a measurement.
{"formula": "Ba2CoUO6", "space_group": "Fm-3m", "property": "phonon spectrum", "method": {"name": "harmonic phonons by finite displacements in r²SCAN+U", "program": "Our DFT code for the forces and phonopy 4.13 for the interpolation, with our own scripts for the force constants and sums", "known_error": "In our tests of r²SCAN, 11 of 136 crystals with a measured structure had an imaginary mode, and in 7 crystals whose lowest mode was at 20i to 73i cm⁻¹, VASP's lay within 9 cm⁻¹ of it."}, "notes": ["The force constants are from frozen waves at 6 distinct wavevectors, on a superlattice that is at least 11 Å across.", "Its magnetic state has less symmetry than its space group, as has any distortion that comes with it, which can split modes, and where it makes two kinds of one named point, the softer is listed.", "The LO–TO splitting is from Born charges and ε∞ found by perturbation theory in our DFT code with PBEsol+U, on the crystal as relaxed in PBEsol+U, with a U of 3.32 eV on Co, so the longitudinal modes and the highest frequency are less sure than the rest.", "The zone's boundary is listed only where a wave doubles the cell.", "The dispersion's lines are in the reciprocal axes of the conventional cell, and run from Γ up to the wave that doubles the primitive cell. A point with * is interpolated, which is least sure for the lowest branches, and can make a real mode imaginary. At ζ = 0 the longitudinal modes have their shift for that direction. The moments make some equivalent directions unlike. Each line is only one of those, and its indices don't say which.", "A negative frequency is an imaginary one.", "The vibrations are calculated without spin–orbit coupling, which can shift them with such heavy atoms.", "The remaining notes are on the crystal's structure and ground state.", "In our tests on oxides, the gap in r²SCAN with a U missed measured ones by 0.5 eV on average, and was about as often too wide as too narrow.", "With spin–orbit coupling a gap in r²SCAN+U is usually too narrow, so it needn't be nearer the real one than the gap without.", "r²SCAN+U can choose the wrong magnetic order, or give one to a crystal that really has none."], "caution": "Some of these results are doubtful; see the notes after them.", "structure": {"cell": {"a": 8.395}, "sites": [["Ba", "8c", 0.25, 0.25, 0.25], ["Co", "4a", 0, 0, 0], ["U", "4b", 0.5, 0.5, 0.5], ["O", "24e", 0.252, 0, 0]], "relaxed_in": "r²SCAN+U (U = 2.3 eV on Co and 1 eV on uranium)", "starting_structure": "a calculated one from the Materials Project"}, "values": {"has_imaginary_modes": true, "most_imaginary_frequency_cm-1": -21, "most_imaginary_at": "Γ", "highest_frequency_cm-1": 734, "optical_frequencies_at_gamma_cm-1": [-21, -16, -15, 100, 100, 101, 104, 104, 106, 205, 219, 219, 230, 230, 239, 273, 275, 276, 335, 335, 340, 366, 366, 550, 551, 551, 734], "frequencies_at_zone_boundary_cm-1": {"L": [62, 62, 86, 87, 87, 103, 116, 118, 135, 137, 139, 146, 192, 197, 205, 219, 236, 239, 287, 292, 303, 310, 350, 383, 465, 467, 486, 486, 686, 719], "X": [73, 76, 77, 78, 79, 80, 115, 118, 123, 132, 186, 194, 194, 212, 212, 253, 260, 265, 274, 275, 280, 286, 342, 359, 382, 547, 548, 564, 618, 710]}, "dispersion_cm-1": {"(ζ, 0, 0)": {"ζ = 0": [-21, -16, -15, 0, 0, 0, 100, 100, 101, 104, 105, 132, 209, 219, 224, 230, 231, 239, 274, 276, 335, 335, 338, 340, 366, 366, 550, 551, 653, 734], "ζ = 1/2*": [50, 52, 56, 87, 89, 89, 91, 108, 110, 126, 129, 142, 196, 213, 222, 238, 238, 245, 273, 274, 322, 323, 334, 360, 361, 463, 547, 548, 641, 727], "ζ = 1": [73, 76, 77, 78, 79, 80, 115, 118, 123, 132, 186, 194, 194, 212, 212, 253, 260, 265, 274, 275, 280, 286, 342, 359, 382, 547, 548, 564, 618, 710]}, "(ζ, ζ, 0)": {"ζ = 0": [-21, -16, -15, 0, 0, 0, 100, 100, 101, 104, 106, 131, 205, 219, 225, 231, 231, 239, 273, 276, 335, 335, 338, 340, 366, 366, 550, 551, 653, 734], "ζ = 1/2*": [56, 68, 79, 91, 92, 105, 111, 119, 128, 135, 138, 139, 195, 199, 215, 224, 244, 257, 271, 274, 309, 318, 357, 359, 428, 467, 487, 550, 667, 720], "ζ = 1": [73, 76, 77, 78, 79, 80, 115, 118, 123, 132, 186, 194, 194, 212, 212, 253, 260, 265, 274, 275, 280, 286, 342, 359, 382, 547, 548, 564, 618, 710]}, "(ζ, ζ, ζ)": {"ζ = 0": [-21, -16, -15, 0, 0, 0, 100, 100, 101, 104, 105, 131, 206, 219, 225, 231, 231, 239, 273, 276, 335, 335, 338, 340, 366, 366, 550, 551, 653, 734], "ζ = 1/4*": [41, 42, 83, 84, 92, 92, 94, 97, 98, 112, 113, 127, 202, 216, 218, 218, 243, 247, 263, 267, 327, 329, 339, 365, 405, 405, 531, 531, 667, 729], "ζ = 1/2": [62, 62, 86, 87, 87, 103, 116, 118, 135, 137, 139, 146, 192, 197, 205, 219, 236, 239, 287, 292, 303, 310, 350, 383, 465, 467, 486, 486, 686, 719]}}, "density_of_states": {"bin_width_cm-1": 40, "percent_of_modes": [1, 9, 18, 10, 6, 9, 12, 7, 5, 4, 2, 2, 3, 5, 0, 0, 3, 2, 1], "percent_imaginary": "<0.1"}, "mean_frequency_cm-1": null, "zero_point_energy_meV_per_atom": null, "vibrational_entropy_J_per_K_mol_atoms": null, "isochoric_heat_capacity_J_per_K_mol_atoms": null}, "ground_state": {"method": "r²SCAN+U", "program": "our DFT code", "energy_above_hull_meV_per_atom": 0, "magnetic_order": "antiferromagnetic"}, "notes_on_the_results": {"notes": ["There are imaginary modes at 1 of the 6 wavevectors that were calculated. The lowest calculated mode is 21i cm⁻¹ at Γ. It has 100% of its kinetic energy on O. O moves furthest. So the crystal would probably distort at 0 K, unless zero-point motion prevents it. Heat can make such a structure stable, which harmonic phonons can't show.", "The optical frequencies at Γ are without the shift of the longitudinal modes, which takes none above the highest.", "The sums over the modes don't count as values, since they need every mode to be real. With every imaginary mode taken as a real one of the same size, the sums over the zone give a mean frequency of 260 cm⁻¹, a zero-point energy of 48.3 meV per atom, and at 298 K an entropy of 27.2 and a heat capacity of 21.3 J/(K·mol of atoms). The lowest gap in the spectrum runs from 565 to 617 cm⁻¹.", "The forces are those of its calculated antiferromagnetic order at 0 K.", "Its d or f orbitals are ordered, and how its modes split depends on which of their states the search found."]}, "run_times": {"this_property": ["Our DFT code, r²SCAN+U single point, 85 runs (spin-polarised): from 34 s (20 atoms, 96 k-points) to 6.5 min (40 atoms, 48 k-points) on 16 vCPUs, summing to 4.4 h.", "Our DFT code, PBEsol+U single point, 4 runs (20 atoms, spin-polarised): from 10 s (24 k-points, light settings) to 58 s (36 k-points) on 4 vCPUs (AMD EPYC), summing to 1.8 min.", "Our DFT code, PBEsol+U search for the lowest filling of the orbitals, 2 runs (20 atoms, 8 k-points, spin-polarised, light settings): 6 to 37 s each on 4 vCPUs (AMD EPYC).", "Our DFT code, PBEsol+U relaxation, 2 runs (20 atoms, spin-polarised): 68 s (150 k-points, 2 steps) and 1.8 min (36 k-points, 11 steps) on 16 vCPUs (AMD EPYC).", "Our DFT code, PBEsol+U single point with band energies, 3 runs (20 atoms, 150 k-points, spin-polarised): from 28 s (bands at 30 k-points) to 33 s (bands at 98 k-points) on 16 vCPUs (AMD EPYC), summing to 93 s.", "Our DFT code, PBEsol+U DFPT permittivity and Born charges with their ground state (20 atoms, 90 k-points, 360-point k-mesh for the field's response in a reduced basis, spin-polarised): 7.8 min on 16 vCPUs (AMD EPYC).", "phonopy, phonon spectrum and thermal properties from given force constants (10 atoms): 4 s on 4 vCPUs (AMD EPYC).", "phonopy, phonon density of states from given force constants (10 atoms): 2 s on 4 vCPUs (AMD EPYC).", "phonopy, phonon dispersion from given force constants (10 atoms): 2 s on 4 vCPUs (AMD EPYC).", "Together these used 74 vCPU-hours."]}}